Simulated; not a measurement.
{"formula": "Ti5Sb3Se", "space_group": "P6_3/mcm", "property": "relaxed structure and formation energy", "method": {"name": "r²SCAN", "program": "dft", "known_error": "On compounds other than oxides and halides in our tests, it missed measured formation enthalpies by 0.06 eV per atom and volumes by 1.6% on average. Its competing phases and elements may have used any of our builds. Put on one zero, their energies agreed within 0.13 meV per atom in nine of ten, but about one magnetic run in fifty ended in another state."}, "notes": ["A learned potential took the relaxation's first steps, and DFT finished it. No distortion of lower symmetry was looked for, except any that an order of spins or orbitals brings, so the crystal may be unstable against one.", "The values with spin–orbit coupling rest on a further run, with no atom moved and the spins started along c. All the others leave it out.", "The hull is built from a list of measured and predicted phases of these elements, in the same method. Most of those were relaxed by a learned potential and then loosely by DFT, which in a few left the potential's cell as it was.", "In our tests the cohesive energies of 22 transition metals missed by 0.4 eV per atom on average, and a compound carries its elements' errors in proportion.", "The states at the Fermi level are averaged over about 0.1 eV.", "A label such as Ti1 counts that element's sites, in the structure's order.", "Our list of phases has no other structure of this formula, so none was compared."], "caution": "Some of these results are doubtful; see the notes after them.", "values": {"formation_energy_eV_per_atom": -0.661, "energy_above_hull_meV_per_atom": 64, "cohesive_energy_eV_per_atom": 4.39, "band_gap_eV": 0.0, "states_at_fermi_level_per_eV_per_atom": 0.79, "unenhanced_sommerfeld_coefficient_mJ_per_K2_per_mol_of_atoms": 1.85, "density_g_per_cm3": 6.86, "volume_Å3_per_atom": 18.39, "magnetic_order": "ferromagnetic", "kind_of_order_is_decided_in_this_method": false, "net_moment_μB_per_formula_unit": 0.35, "formation_energy_with_spin_orbit_eV_per_atom": -0.659, "band_gap_with_spin_orbit_eV": 0.0, "dimensions_of_bonding": 3, "is_polar": false, "nearest_neighbours_Å": {"Ti–Se": 2.56, "Ti–Sb": 2.77}, "neighbours": {"Ti1": "6 Sb at 2.88 Å and 8 Ti (2 at 2.92 and 6 at 3.37 Å)", "Ti2": "2 Se at 2.56 Å, 5 Sb (1 at 2.77, 2 at 2.83 and 2 at 3.13 Å) and 4 Ti at 3.37 Å", "Sb": "9 Ti at 2.77 to 3.13 Å", "Se": "6 Ti at 2.56 Å and 2 Se at 2.92 Å"}, "shortest_distances_of_other_pairs_Å": {"Sb–Sb": 3.36}, "lowest_mixture_of_other_formulas": [{"formula": "Ti10Sb7", "space_group": "P-31m", "share_of_atoms": 0.63, "formation_energy_eV_per_atom": -0.566, "structure_is_by_analogy": true}, {"formula": "TiSe", "space_group": "P-6m2", "share_of_atoms": 0.222, "formation_energy_eV_per_atom": -1.281, "structure_is_by_analogy": true}, {"formula": "TiSb", "space_group": "P6_3/mmc", "share_of_atoms": 0.148, "formation_energy_eV_per_atom": -0.567, "structure_is_from": "the Materials Project"}], "energy_above_that_mixture_meV_per_atom": 64}, "structure": {"cell": {"a": 8.089, "c": 5.842}, "sites": [["Ti", "4d", "1/3", "2/3", 0], ["Ti", "6g", 0.2599, 0, 0.25], ["Sb", "6g", 0.6021, 0, 0.25], ["Se", "2b", 0, 0, 0]], "relaxed_in": "r²SCAN", "before_relaxation": {"source": "a guess, made by putting other elements into another crystal's structure, and relaxing or resizing it with learned potentials", "space_group": "P6_3/mcm", "cell": {"a": 8.128, "c": 5.78}, "sites": [["Ti", "4d", "1/3", "2/3", 0], ["Ti", "6g", 0.2595, 0, 0.25], ["Sb", "6g", 0.6006, 0, 0.25], ["Se", "2b", 0, 0, 0]]}}, "notes_on_the_results": {"notes": ["The formation energy is relative to ω-Ti (lower in r²SCAN than its usual form), rhombohedral Sb and trigonal Se.", "The relaxed crystal is itself among the listed phases, one built by analogy with a form of Zr₅Sb₃Se.", "The magnetic order is undecided, since the lowest states are too close to rank with confidence. DFT often gives a metal weak moments that the real one lacks, so this one's may not be real.", "Its states at the Fermi level have no value with spin–orbit coupling, since the ground state and the further runs with it and without it don't all have the same net moment, which may or may not be the coupling's doing."]}, "run_times": {"relaxation_and_ground_state": ["The learned potential PET-MAD, first guess at the structure, which DFT may not use (18 atoms): 15 s on 4 vCPUs (AMD EPYC).", "r²SCAN single point, 6 runs (18 atoms): from 16 s (150 k-points, light settings) to 84 s (150 k-points, spin-polarised, light settings) on 4 vCPUs (Intel Xeon), summing to 3.7 min.", "r²SCAN single point, 11 runs (spin-polarised): from 11 s (18 atoms, 6×6×6 k-mesh, light settings) to 99 s (36 atoms, 108 k-points, light settings) on 16 vCPUs, summing to 7.5 min.", "r²SCAN relaxation, 2 runs (18 atoms, 175 k-points, spin-polarised, 5 steps): 23 to 31 s each on 16 vCPUs (Intel Xeon).", "r²SCAN single point with band energies (18 atoms, 324 k-points, bands at 78 k-points, spin-polarised): 37 s on 16 vCPUs (Intel Xeon).", "r²SCAN single point with density of states, 2 runs (18 atoms, 80 k-points, 640-point k-mesh for the density of states, spin-polarised): 17 to 27 s each on 16 vCPUs (Intel Xeon).", "r²SCAN+SOC single point with density of states (18 atoms, 80 k-points, 640-point k-mesh for the density of states): 43 s on 16 vCPUs (AMD EPYC).", "Together these used 3.1 vCPU-hours."]}}